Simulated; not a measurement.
{"fragment": "CH2CHCH2", "formula": "C3H5", "covered_by": "AlCl*, 6 in the cell, or 6.6 a nm²", "face": "CoAl(110)", "about": "Part of a network of reactions for the thermal atomic layer deposition of CoAl on itself. The slab was cut from the crystal at rev-vdW-DF2's lattice (a = 2.839 Å), and is 6.2 Å thick, with its lowest 50% of atoms held and Al and Co outermost. It's the face that NiAl and RhAl have lowest in rev-vdW-DF2, and its surface energy is 5% above that of CoAl's own lowest, (210), at the middle of the film's range of chemical potentials. In rev-vdW-DF2's tests of this slab with Cl, CO and an adatom, a finer k-mesh than the energies' moved an energy of adsorption by up to 0.02 eV (0.8%), a wider cell (where the site was the same) by 0.006 eV (0.3%), and more held layers by 0.04 eV (1.9%), where the percentages are of those energies' mean size. The clean slab has no moment in rev-vdW-DF2, but r²SCAN+rVV10 has a magnetic state that is 41 meV an atom lower, which isn't used.", "method": "Plane-wave PAW DFT in our DFT code. rev-vdW-DF2 made the structures and vibrations, from starts that learned potentials proposed, and r²SCAN+rVV10, optB88-vdW and RPBE are single points on those structures. optB88-vdW is close kin to rev-vdW-DF2, so their agreement shows little. RPBE has no dispersion, so it binds large fragments too weakly, to the slab and to each other. A star marks what is adsorbed. Energies are electronic, with no zero-point energy unless they say so. PET-MAD ran with D3 dispersion. The slab is Al32Co32, with its lowest 32 atoms held, in a cell of 0.91 nm² by 25 Å, with a dipole correction. Its k-mesh is 2×2 shifted for structures and 3×3 shifted for energies, which are extrapolated from a Gaussian smearing of 0.2 eV. Each energy had a search for lower electronic states. rev-vdW-DF2's also tested for a magnet, and the other methods have spin only where it found one. In a bond or a structure the slab's atoms are marked (s) and the layer's (l), and z is from the slab's highest atom under the layer alone. Atoms count as bonded within 1.22 times the sum of their covalent radii plus 0.1 Å, and hollows of different stacking aren't told apart. Wavenumbers are with the slab held still, so by the reduced mass the stretch of a bond to one of its atoms is too low, by up to about half where that atom is much the lighter. The layer is held still too, so the stretch of a heavy atom's bond to one of its light atoms can be several times too low. The layer's copies are spectators, and whatever the equation names is added to them. Every structure has that same count, which stay whole on the slab but are arranged anew, and its energy is taken against the layer alone, as its own search arranged it, which needn't be the lowest way. What is added can squeeze the spectators into the rest of a small cell, which can cost more than on a wide face at this coverage. Only a metal atom that is added, bare or in a complex, may bond to spectators, and not if one of its ligands is their like. Any other bond to one counts as another species, and so as another step. Whether such a layer would form, or last at a process's temperature, isn't tested here.", "the_layer_alone_in_rev-vdW-DF2": {"copies_by_their_bonds": {"Al to 2 Al and 2 Co": 6}, "contacts_of_bonding_length_between_copies": {"Al–Cl": 6, "Al–Al": 4}}, "known_errors": ["Against 9 binding energies of H, O and small molecules on Ru, Rh and Ir, derived from measurements, the mean absolute error was 0.33 eV (29% of the mean size) in rev-vdW-DF2, 0.49 (43%) in r²SCAN+rVV10, 0.33 (29%) in optB88-vdW and 0.29 (25%) in RPBE. In rev-vdW-DF2, all of them were too strong. RPBE's error is mostly that of NH₃ and two alkanes, which it binds too weakly or not at all. In rev-vdW-DF2, 7 differences between them of over 0.2 eV (0.61 on average) were 25% off, and 100% had the right sign. So rev-vdW-DF2 missed our pass mark (0.2 eV and 25%, with differences under 50% off and 85% right in sign). Trends between faces are barely tested. No measured case had a halogen, a precursor or a large ligand, or was on Mo or a compound.", "That check is of clean faces. Among spectators only two values were checked, water's binding among O on Ru and CO's barrier to burning among O on Rh (with 0.44 of a layer, against the measured 0.5), and the mean absolute error was 0.18 eV (20% of the mean size) in rev-vdW-DF2, 0.33 (37%) in r²SCAN+rVV10, 0.18 (21%) in optB88-vdW and 0.27 (30%) in RPBE. These are too few for a pass.", "A lower arrangement may exist. A fragment that is no step's reactant has seldom had such a start.", "Of 161 random states and tops on covered faces, a search twice as long from another seed found one lower by over 0.1 eV for 29 (18%), by 1.12 eV at most, and only a higher one for 25. It found one for 1 of the 2 that had none.", "In 14 random cases with no spin in the narrower cells, VASP's r²SCAN+rVV10 gave the saddles' heights over their two ends within 0.008 eV of this program's on average (1.0% of their mean size), and 0.04 eV at worst."], "search": "The learned potential PET-MAD relaxed 72 starts, and then 32 changes to the lowest. Some were set aside, as it bonded to a spectator (29 starts); a spectator rose out of contact with the slab (4 starts); a spectator broke up (1 start). Another learned potential relaxed the lowest again. DFT relaxed 5 of the proposed structures.", "reaction": "3 CH4(g) → CH2CHCH2* + 3.5 H2(g)", "its_energy_eV": {"covered": {"rev-vdW-DF2": 3.4, "r²SCAN+rVV10": 3.75, "optB88-vdW": 3.31, "RPBE": 4.77, "range": "1.46 eV, 38% of their mean size (0.44 eV without RPBE)", "signs": "agree"}, "clean": {"rev-vdW-DF2": 1.96, "r²SCAN+rVV10": 2.15, "optB88-vdW": 2.03, "RPBE": 3.09}}, "rise_from_the_clean_face_eV": {"rev-vdW-DF2": 1.44, "r²SCAN+rVV10": 1.61, "optB88-vdW": 1.28, "RPBE": 1.68, "range": "0.40 eV, 27% of their mean size (0.33 eV without RPBE)", "signs": "agree"}, "in_rev-vdW-DF2": {"bonded": "C to 1 Co", "bonded_on_the_clean_face": "C to 1 Co (×3)", "bonds_to_the_slab_Å": {"C6–Co(s)": [2.08]}, "own_bonds_Å": {"C1–H2": 1.09, "C1–H3": 1.09, "C1–C4": 1.34, "C4–H5": 1.1, "C4–C6": 1.48, "C6–H7": 1.1, "C6–H8": 1.11}, "bader_charge_e": -0.34, "bader_charges_e": {"C1": -0.06, "H2": 0.02, "H3": 0.02, "C4": -0.03, "H5": -0.04, "C6": -0.18, "H7": -0.02, "H8": -0.05}, "work_function_eV": {"the_layer_alone": 4.66, "with_it": 4.61}, "wavenumbers_cm-1": "75 96 147 173 248 316 462 594 663 877 912 961 1028 1081 1160 1286 1360 1400 1607 2828 2933 3004 3053 3136", "to_the_nearest_spectators_Å": ["H2–Cl(l) 2.69", "H5–Cl(l) 2.71", "H5–Al(l) 3.06"], "structure_Å": "C1 0.00 0.00 4.03; H2 0.28 -0.97 4.44; H3 0.26 0.88 4.63; C4 -0.65 0.12 2.87; H5 -0.91 1.13 2.54; C6 -1.14 -0.99 2.02; H7 -0.77 -1.96 2.40; H8 -2.24 -1.06 2.18; Co(s) -0.76 -0.87 -0.02; Cl(l) 2.04 -2.79 3.55; Cl(l) 0.18 3.50 3.27; Al(l) -3.39 2.79 1.87"}, "doubts": ["Some of these results are doubtful; see the notes after them."], "notes_on_the_results": {"doubts": ["In rev-vdW-DF2 3 of 5 starts of CH2CHCH2* didn't stay as they were. The lowest of those bonded to a spectator, or changed or pushed off one, 0.55 eV below the given state, which may be short-lived."]}, "run_times": ["a search for a fragment's layers with the learned potential PET-MAD (84 atoms): 1,362 s on 16 vCPUs (AMD EPYC).", "anneals by molecular dynamics, and relaxations with a learned potential, and not DFT (76 atoms): 79 s on one shared H100.", "relaxations with a learned potential, and not DFT, 2 runs (76 to 84 atoms): 1 to 3 s each on one shared H100.", "rev-vdW-DF2 relaxation of a slab in our DFT code, 9 runs (76 to 84 atoms): 34 to 305 s each on 16 vCPUs (AMD EPYC, Intel Xeon).", "rev-vdW-DF2 single point on a slab in our DFT code, with a search for lower electronic states, 5 runs (76 to 84 atoms): 25 to 1,132 s each on 16 vCPUs (AMD EPYC, Intel Xeon).", "a search for a fragment's poses with the learned potential PET-MAD (72 atoms): 118 s on 16 vCPUs (AMD EPYC).", "a search for a fragment's poses among spectators with the learned potential PET-MAD (84 atoms): 424 s on 16 vCPUs (Intel Xeon).", "r²SCAN+rVV10 single point on a slab in our DFT code, with a search for lower electronic states, 2 runs (76 to 84 atoms): 243 to 429 s each on 16 vCPUs (AMD EPYC, Intel Xeon).", "optB88-vdW single point on a slab in our DFT code, with a search for lower electronic states, 2 runs (76 to 84 atoms): 35 s each on 16 vCPUs (AMD EPYC).", "RPBE single point on a slab in our DFT code, with a search for lower electronic states, 2 runs (76 to 84 atoms): 26 to 34 s each on 16 vCPUs (AMD EPYC).", "rev-vdW-DF2 force constants of an adsorbate by finite differences in our DFT code, 2 runs (84 atoms): 282 to 344 s each on 16 vCPUs (AMD EPYC)."]}